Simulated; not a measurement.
{"formula": "MgSbS2Br", "space_group": "C2/m", "property": "relaxed structure and formation energy", "method": {"name": "r²SCAN+rVV10", "program": "dft", "known_error": "On layered crystals in our tests, it missed measured formation enthalpies by 0.08 eV per atom and volumes by 1.9% on average. Its competing phases and elements may have used any of our builds. Put on one zero, their energies agreed within 0.13 meV per atom in nine of ten, but about one magnetic run in fifty ended in another state."}, "notes": ["A learned potential took the relaxation's first steps, and DFT finished it. No distortion of lower symmetry was looked for, except any that an order of spins or orbitals brings, so the crystal may be unstable against one.", "The values with spin–orbit coupling rest on a further run, with no atom moved. All the others leave it out.", "The hull is built from a list of measured and predicted phases of these elements, in the same method. Most of those were relaxed by a learned potential and then loosely by DFT, which in a few left the potential's cell as it was.", "A label such as Mg1 counts that element's sites, in the structure's order.", "Our list of phases has no other structure of this formula, so none was compared.", "The gap in r²SCAN+rVV10 is typically 20 to 30% too narrow, by our tests."], "values": {"formation_energy_eV_per_atom": -1.038, "energy_above_hull_meV_per_atom": 0, "cohesive_energy_eV_per_atom": 3.49, "band_gap_eV": 2.18, "gap_is_direct": false, "least_direct_gap_eV": 2.23, "density_g_per_cm3": 4.15, "volume_Å3_per_atom": 23.22, "magnetic_order": "none", "formation_energy_with_spin_orbit_eV_per_atom": -1.032, "band_gap_with_spin_orbit_eV": 2.13, "least_direct_gap_with_spin_orbit_eV": 2.17, "dimensions_of_bonding": 2, "is_polar": false, "nearest_neighbours_Å": {"Sb–S": 2.48, "Mg–S": 2.53, "Mg–Br": 2.64}, "neighbours": {"Mg1": "6 S (2 at 2.53 and 4 at 2.64 Å) [MgS₆ octahedron, angles 85 to 95°]", "Mg2": "2 S at 2.62 Å and 4 Br at 2.64 Å [MgS₂Br₄ octahedron, angles 87 to 93°]", "Sb": "5 S (1 at 2.48, 2 at 2.60 and 2 at 3.03 Å)", "S1": "2 Mg at 2.53 and 2.62 Å and 2 Sb at 2.60 Å", "S2": "3 Sb (1 at 2.48 and 2 at 3.03 Å) and 2 Mg at 2.64 Å", "Br": "2 Mg at 2.64 Å (93° apart)"}, "shortest_distances_of_other_pairs_Å": {"Mg–Sb": 3.75, "Mg–Mg": 3.83, "Sb–Sb": 3.83}, "lowest_mixture_of_other_formulas": [{"formula": "Sb2S3", "space_group": "Pnma", "share_of_atoms": 0.5, "formation_energy_eV_per_atom": -0.319, "structure_is_from": "the Materials Project"}, {"formula": "MgBr2", "space_group": "P-3m1", "share_of_atoms": 0.3, "formation_energy_eV_per_atom": -1.71, "structure_is_from": "the Materials Project"}, {"formula": "MgS", "space_group": "Fm-3m", "share_of_atoms": 0.2, "formation_energy_eV_per_atom": -1.699, "structure_is_from": "the Materials Project"}], "energy_above_that_mixture_meV_per_atom": -26}, "structure": {"cell": {"a": 12.613, "b": 3.835, "c": 9.605, "beta": 91.29}, "sites": [["Mg", "2a", 0, 0, 0], ["Mg", "2c", 0, 0, 0.5], ["Sb", "4i", 0.2926, 0, 0.1909], ["S", "4i", 0.0736, 0, 0.7568], ["S", "4i", 0.3608, 0, 0.9508], ["Br", "4i", 0.3671, 0, 0.5674]], "relaxed_in": "r²SCAN+rVV10", "before_relaxation": {"source": "a calculated one, made by putting other elements into a structure from the Materials Project or the Crystallography Open Database and relaxing it with the learned potential PET-OMat", "space_group": "C2/m", "cell": {"a": 12.829, "b": 3.88, "c": 9.726, "beta": 91.72}, "sites": [["Mg", "2a", 0, 0, 0], ["Mg", "2c", 0, 0, 0.5], ["Sb", "4i", 0.2932, 0, 0.1883], ["S", "4i", 0.0745, 0, 0.7596], ["S", "4i", 0.3605, 0, 0.9501], ["Br", "4i", 0.3689, 0, 0.5657]]}}, "notes_on_the_results": {"notes": ["Through its 6 S, Mg1 shares edges with 2 Mg and 6 Sb, and corners with 2 Mg (Mg–S–Mg 138°) and 4 Sb. Through its 2 S and 4 Br, Mg2 shares edges with 2 Mg, and corners with 2 Mg (Mg–S–Mg 138°) and 4 Sb. Through its 5 S, Sb shares edges with 3 Mg and 4 Sb, and corners with 4 Mg.", "The strongest bonds, judged by their lengths, form layers, and the shortest contact between those is Sb–S at 3.03 Å. The longer bonds between the layers would make it count as three-dimensional if all were about 0.1 Å shorter, so calling it layered says little about how firmly the layers hold.", "The formation energy is relative to hcp Mg, rhombohedral Sb, orthorhombic S₈ and solid Br₂.", "The relaxed crystal is itself among the listed phases, one from Alexandria.", "No moments survive from a start with parallel spins.", "The band gap is indirect, from the zone-boundary point k = (0, 0, 0.5) to the zone-boundary point k = (1, 0, 0). The least direct gap lies at a point near k = (0.16, 0, 0.48). Here k is in the reciprocal axes of the conventional cell."]}, "run_times": {"relaxation_and_ground_state": ["r²SCAN+rVV10 single point, 2 runs (10 atoms): 5 s (24 k-points) and 7 s (40 k-points, spin-polarised) on 4 vCPUs (Intel Xeon).", "r²SCAN+rVV10 relaxation (10 atoms, 40 k-points, 10 steps): 14 s on 4 vCPUs (Intel Xeon 6975P-C).", "r²SCAN+rVV10 relaxation (10 atoms, 160 k-points, 2 steps): 3 s on one H100 GPU.", "r²SCAN+rVV10 single point with band energies, 3 runs (10 atoms, 40 k-points): from 9 s (bands at 33 k-points) to 21 s (bands at 22 k-points) on 4 vCPUs, summing to 50 s.", "r²SCAN+rVV10+SOC single point with band energies (10 atoms, 24 k-points, bands at 15 k-points): 27 s on 4 vCPUs (Intel Xeon Platinum 8488C).", "Together these used 6.9 vCPU-minutes and 3 s of an H100."]}}